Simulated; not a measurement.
{"step": "HCOOH* + O* → HCOO* + OH*", "covered_by": "O*, 7 in the cell, or 6.2 a nm²", "face": "Mo(110)", "about": "Part of a network of reactions for the thermal atomic layer deposition of Mo on itself. The slab was cut from the crystal at rev-vdW-DF2's lattice (a = 3.149 Å), and is 6.7 Å thick, with its lowest 50% of atoms held. In rev-vdW-DF2's tests of this slab with Cl, CO and an adatom, a finer k-mesh than the energies' moved an energy of adsorption by up to 0.03 eV (1.5%), a wider cell (where the site was the same) by 0.02 eV (0.8%), and more held layers by 0.02 eV (0.9%), where the percentages are of those energies' mean size. ", "method": "Plane-wave PAW DFT in our DFT code. rev-vdW-DF2 made the structures and vibrations, from starts that learned potentials proposed, and r²SCAN+rVV10, optB88-vdW and RPBE are single points on those structures. optB88-vdW is close kin to rev-vdW-DF2, so their agreement shows little. RPBE has no dispersion, so it binds large fragments too weakly, to the slab and to each other. A star marks what is adsorbed. Energies are electronic, with no zero-point energy unless they say so. PET-MAD ran with D3 dispersion. The slab is Mo64, with its lowest 32 atoms held, in a cell of 1.12 nm² by 22.5 Å, with a dipole correction. Its k-mesh is 2×2 shifted for structures and 3×3 for energies, which are extrapolated from a Gaussian smearing of 0.2 eV. Each energy had a search for lower electronic states. rev-vdW-DF2's also tested for a magnet, and the other methods have spin only where it found one. In a bond or a structure the slab's atoms are marked (s) and the layer's (l), and z is from the slab's highest atom under the layer alone. Atoms count as bonded within 1.22 times the sum of their covalent radii plus 0.1 Å, and hollows of different stacking aren't told apart. Wavenumbers are with the slab held still, so by the reduced mass the stretch of a bond to one of its atoms is too low, by up to about half where that atom is much the lighter. The layer is held still too, so the stretch of a heavy atom's bond to one of its light atoms can be several times too low. The layer's copies are spectators, and whatever the equation names is added to them. Every structure has that same count, which stay whole on the slab but are arranged anew, and its energy is taken against the layer alone, as its own search arranged it, which needn't be the lowest way. What is added can squeeze the spectators into the rest of a small cell, which can cost more than on a wide face at this coverage. Only a metal atom that is added, bare or in a complex, may bond to spectators, and not if one of its ligands is their like. Any other bond to one counts as another species, and so as another step. Whether such a layer would form, or last at a process's temperature, isn't tested here. Each reactant and product is at its lowest found, in a cell of its own with the whole layer.", "the_layer_alone_in_rev-vdW-DF2": {"copies_by_their_bonds": {"O to 3 Mo": 7}}, "search": "The learned potential PET-MAD began 18 scans and 40 guesses with the bonds half made, tried tops in 64 further arrangements of the spectators, and refined the lowest. DFT tried 2 of its lowest paths, and a lower one may exist. Moves between sites, of the spectators too, are taken to be faster than the step.", "known_errors": ["Against 15 barriers of small molecules on Ru, Rh, Ir and NiAl, derived from measurements (three are those of functionals that match molecular beams, one of them RPBE), the mean absolute error was 0.41 eV (46% of the mean size) in rev-vdW-DF2, 0.50 (55%) in r²SCAN+rVV10, 0.35 (39%) in optB88-vdW and 0.16 (18%) in RPBE. On average rev-vdW-DF2 put the 7 from the gas 0.56 eV (77%) too low, the 5 splittings on the surface 0.29 eV (31%) too low and the 3 recombinations 0.28 eV (22%) too high. In rev-vdW-DF2, 29 differences between them of over 0.2 eV (0.87 on average) were 58% off, and 86% had the right sign. So rev-vdW-DF2 missed our pass mark (0.2 eV and 25%, with differences under 50% off and 85% right in sign). RPBE met it. Trends between faces are barely tested. No measured case had a halogen, a precursor or a large ligand, or was on Mo or a silicide.", "That check is of clean faces. Among spectators only two values were checked, water's binding among O on Ru and CO's barrier to burning among O on Rh (with 0.44 of a layer, against the measured 0.5), and the mean absolute error was 0.18 eV (20% of the mean size) in rev-vdW-DF2, 0.33 (37%) in r²SCAN+rVV10, 0.18 (21%) in optB88-vdW and 0.27 (30%) in RPBE. These are too few for a pass.", "A lower arrangement may exist. A fragment that is no step's reactant has seldom had such a start.", "Of 161 random states and tops on covered faces, a search twice as long from another seed found one lower by over 0.1 eV for 29 (18%), by 1.12 eV at most, and only a higher one for 25. It found one for 1 of the 2 that had none.", "In 14 random cases with no spin in the narrower cells, VASP's r²SCAN+rVV10 gave the saddles' heights over their two ends within 0.008 eV of this program's on average (1.0% of their mean size), and 0.04 eV at worst."], "outcome": "The top is a saddle that was converged on DFT's forces, with a negative curvature along its mode. DFT relaxations from its two sides gave the structures before and after it. Those could stop at 0.05 eV/Å, so either may be a shelf and no true minimum.", "top_above_the_reactants_eV": {"covered": {"rev-vdW-DF2": 0.24, "r²SCAN+rVV10": 0.24, "optB88-vdW": 0.25, "RPBE": 0.23, "range": "0.02 eV, 8% of their mean size (0.01 eV without RPBE)"}, "clean": {"rev-vdW-DF2": 0.26, "r²SCAN+rVV10": 0.23, "optB88-vdW": 0.32, "RPBE": 0.33}}, "top_above_the_products_eV": {"covered": {"rev-vdW-DF2": 0.5, "r²SCAN+rVV10": 0.57, "optB88-vdW": 0.61, "RPBE": 0.65, "range": "0.15 eV, 26% of their mean size (0.11 eV without RPBE)"}, "clean": {"rev-vdW-DF2": 0.28, "r²SCAN+rVV10": 0.29, "optB88-vdW": 0.31, "RPBE": 0.29}}, "reaction_energy_eV": {"covered": {"rev-vdW-DF2": -0.27, "r²SCAN+rVV10": -0.32, "optB88-vdW": -0.37, "RPBE": -0.42, "range": "0.15 eV, 43% of their mean size (0.10 eV without RPBE)", "signs": "agree"}, "clean": {"rev-vdW-DF2": -0.02, "r²SCAN+rVV10": -0.07, "optB88-vdW": 0.0, "RPBE": 0.04}}, "rise_of_the_top_from_the_clean_face_eV": {"rev-vdW-DF2": 0.68, "r²SCAN+rVV10": 0.72, "optB88-vdW": 0.73, "RPBE": 0.78, "range": "0.10 eV, 14% of their mean size (0.05 eV without RPBE)", "signs": "agree"}, "rates": {"about": "By transition-state theory, at kT/h over the highest in free energy of the top and the two sides, with no tunnelling, diffusion or count of equivalent paths. Where two fragments meet, a constant is per site, and is to be multiplied by both coverages. The adsorbate's atoms vibrate harmonically on a rigid slab, with imaginary modes and those under 50 cm⁻¹ raised to that, which understates the entropy of what is loosely bound. They leave out the layer's own vibrations and the entropy of its arrangements.", "°C": [200, 300, 400], "forward": {"rev-vdW-DF2_zero_point_change_to_the_top_eV": -0.12, "rev-vdW-DF2_prefactor_over_the_top_at_300_°C_per_s": "5.4e+12", "log10_rate_constant_per_s": {"rev-vdW-DF2": [11.5, 11.7, 11.9], "r²SCAN+rVV10": [11.4, 11.7, 11.8], "optB88-vdW": [11.4, 11.6, 11.8], "RPBE": [11.6, 11.8, 12.0], "range": [0.2, 0.2, 0.2], "range_without_RPBE": [0.1, 0.1, 0.1]}}, "backward": {"rev-vdW-DF2_zero_point_change_to_the_top_eV": -0.13, "rev-vdW-DF2_prefactor_over_the_top_at_300_°C_per_s": "1.2e+12", "log10_rate_constant_per_s": {"rev-vdW-DF2": [8.1, 8.8, 9.3], "r²SCAN+rVV10": [7.5, 8.2, 8.8], "optB88-vdW": [6.9, 7.8, 8.5], "RPBE": [6.5, 7.5, 8.2], "range": [1.6, 1.3, 1.1], "range_without_RPBE": [1.2, 1.0, 0.8]}}}, "in_rev-vdW-DF2": {"apart": {"HCOOH*": "O to 2 Mo; C to 3 Mo; O to 1 Mo", "O*": "O to 3 Mo", "OH*": "O to 3 Mo", "HCOO*": "O to 1 Mo; O to 2 Mo"}, "along_the_path": {"before": {"eV_against_the_top_on_the_structures_mesh": -0.2, "parting_O4–H5_Å": 1.0, "forming_H5–O6_Å": 1.88, "bonded": "O to 2 Mo; C to 3 Mo; O to 1 Mo; O to 3 Mo"}, "top": {"eV_against_the_top_on_the_structures_mesh": 0.0, "parting_O4–H5_Å": 1.26, "forming_H5–O6_Å": 1.19, "bonded": "O to 2 Mo; C to 2 Mo; O to 1 Mo; O to 3 Mo"}, "after": {"eV_against_the_top_on_the_structures_mesh": -0.22, "parting_O4–H5_Å": 2.54, "forming_H5–O6_Å": 0.98, "bonded": "O to 2 Mo; C to 2 Mo; O to 1 Mo; O to 3 Mo"}}, "at_the_top": {"bonds_to_the_slab_Å": {"O1–Mo(s)": [2.13, 2.17], "C2–Mo(s)": [2.32, 2.68], "O4–Mo(s)": [2.13], "O6–Mo(s)": [2.1, 2.15, 2.19]}, "own_bonds_Å": {"O1–C2": 1.38, "C2–H3": 1.1, "C2–O4": 1.38, "H5–O6": 1.19}, "bader_charge_e": -1.82, "bader_charges_e": {"O1": -1.07, "C2": 0.77, "H3": 0.1, "O4": -1.08, "H5": 0.61, "O6": -1.16}, "work_function_eV": {"the_layer_alone": 5.21, "with_it": 5.22}, "wavenumbers_cm-1": "1026i 162 196 280 330 336 390 427 503 582 663 868 1050 1092 1253 1304 1359 2985", "to_the_nearest_spectators_Å": ["O6–O(l) 2.88", "O1–O(l) 2.96", "C2–O(l) 3.36"], "structure_Å": "O1 0.00 0.00 1.69; C2 1.36 0.19 1.87; H3 1.80 -0.49 2.61; O4 1.68 1.52 2.06; H5 0.69 2.27 1.88; O6 -0.10 2.89 1.23; Mo(s) -0.71 1.21 0.04; Mo(s) 0.14 -1.22 -0.05; Mo(s) 2.22 1.29 0.01; Mo(s) -1.59 3.92 0.01; Mo(s) 1.16 3.95 -0.08; O(l) -2.98 2.94 1.13; O(l) -0.03 -2.92 1.16; O(l) 2.68 -2.81 1.13"}}, "run_times": ["a search for a fragment's layers with the learned potential PET-MAD (89 atoms): 1,288 s on 16 vCPUs (AMD EPYC).", "anneals by molecular dynamics, and relaxations with a learned potential, and not DFT (71 atoms): 128 s on one shared H100.", "relaxations with a learned potential, and not DFT (71 atoms): 1 s on one shared H100.", "rev-vdW-DF2 relaxation of a slab in our DFT code, 5 runs (71 atoms): 40 to 70 s each on 16 vCPUs (AMD EPYC).", "rev-vdW-DF2 single point on a slab in our DFT code, with a search for lower electronic states, 3 runs (71 to 77 atoms): 17 to 560 s each on 16 vCPUs (AMD EPYC).", "a search for a fragment's poses with the learned potential PET-MAD (69 atoms): 295 s on 16 vCPUs (AMD EPYC).", "a search for a step's saddles with the learned potential PET-MAD, 2 runs (70 to 77 atoms): 830 to 1,138 s each on 16 vCPUs (AMD EPYC).", "a search for a fragment's poses among spectators with the learned potential PET-MAD (76 atoms): 359 s on 16 vCPUs (Intel Xeon).", "rev-vdW-DF2 search for a saddle and its ends in our DFT code, with the learned potential PET-MAD choosing the steps (77 atoms): 885 s on 16 vCPUs (AMD EPYC).", "r²SCAN+rVV10 single point on a slab in our DFT code, with a search for lower electronic states, 2 runs (71 to 77 atoms): 104 to 441 s each on 16 vCPUs (AMD EPYC, Intel Xeon).", "optB88-vdW single point on a slab in our DFT code, with a search for lower electronic states, 2 runs (71 to 77 atoms): 49 to 180 s each on 16 vCPUs (AMD EPYC, Intel Xeon).", "RPBE single point on a slab in our DFT code, with a search for lower electronic states, 2 runs (71 to 77 atoms): 34 to 45 s each on 16 vCPUs (AMD EPYC).", "rev-vdW-DF2 force constants of an adsorbate by finite differences in our DFT code (77 atoms): 553 s on 16 vCPUs (AMD EPYC)."]}